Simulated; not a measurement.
{"formula": "Ba4Bi2O", "space_group": "I4mm", "property": "point defect", "of": {"defect": "Bi on O's site"}, "method": {"name": "r²SCAN+rVV10 supercell at one k-point, searched from several starting structures in PBEsol, relaxed in VASP, given its energies by single points in our DFT code, corrected for its size, and set against HSE06's band edges", "program": "VASP 6.6.1 for the supercells' structures, with our DFT code for their energies, our DFT code for the band edges and the permittivity, and pydefect 0.10.1 for the correction", "known_error": "This sort of defect wasn't checked systematically, but donors' levels deeper than 0.1 eV were 0.4 eV from measured ones on average, and anion vacancies' 0.6 eV; formation energies were 0.5 eV off for Schottky and Frenkel pairs, nearly all in halides, and a like calculation of neutral oxygen vacancies was 0.8 eV off. All those tests but the oxygen vacancies' had VASP's energies for the supercells, and not our DFT code's. The cells weren't relaxed again in our DFT code, which would usually change the energies only slightly."}, "notes": ["Charges from +3 to −1 were calculated, in a supercell of 56 atoms whose images lie 10.5 Å apart. There, at one mean-value k-point, away from Γ, VASP relaxed 18 defect structures with PBEsol, and then, with r²SCAN+rVV10, the best at each charge that the defect held. A relaxation stops, often at its first step in the second functional, once it is predicted to gain under 4 meV more in the first or 8 meV in the second, and that gain is counted. One that runs out of steps may have up to 50 meV left. The size correction (after Kumagai and Oba) uses a static permittivity of 19 to 24 by axis.", "The remaining notes are on the crystal's structure and ground state.", "The ground state's two gaps alone don't show whether spin–orbit coupling has inverted the bands.", "Without spin–orbit coupling, the gap in r²SCAN+rVV10 of a compound of Pb, Bi or Po can be far wider than the real one, as it is in PbTe and Bi₂Te₃.", "With spin–orbit coupling a gap in r²SCAN+rVV10 is usually too narrow, unless the bands are inverted, so it needn't be nearer the real one than the gap without."], "caution": "Some of these results are doubtful; see the notes after them.", "structure": {"cell": {"a": 5.26, "c": 18.766}, "sites": [["Ba", "2a", 0, 0, 0], ["Ba", "2a", 0, 0, 0.3436], ["Ba", "4b", 0, 0.5, 0.1632], ["Bi", "2a", 0, 0, 0.5276], ["Bi", "2a", 0, 0, 0.8023], ["O", "2a", 0, 0, 0.144]], "relaxed_in": "r²SCAN+rVV10", "starting_structure": "a calculated one from the Materials Project"}, "values": {"host_band_gap_eV": 1.07, "stable_charges": [3, 1, 0], "further_charges_may_be_stable": true, "transition_levels": [{"charges": "+3/+1", "above_valence_band_eV": null, "below_conduction_band_eV": null}, {"charges": "+1/0", "above_valence_band_eV": null, "below_conduction_band_eV": null}], "formation_energy_with_fermi_level_at_valence_band_top_eV": {"+3": null, "+2": 1.87, "+1": 2.3, "0": 2.85, "-1": 4.48}, "formation_energy_with_fermi_level_in_mid_gap_eV": null, "growth_for_these_energies": {"favours_the_defect": "most", "chemical_potentials_from_elements_at_0_K_eV": {"Bi": -1.1, "O": -4.89}, "in_equilibrium_with": ["solid Ba₄Bi₃ (structure by analogy)"]}, "opposite_growth": {"chemical_potentials_from_elements_at_0_K_eV": {"Bi": -3.22, "O": -5.66}, "in_equilibrium_with": ["elemental Ba", "solid BaO from the Materials Project"], "adds_to_formation_energy_eV": 1.34}, "unpaired_electrons": {"+3": null, "+1": 0, "0": 1}}, "ground_state": {"method": "r²SCAN+rVV10", "program": "our DFT code", "energy_above_hull_meV_per_atom": 0, "magnetic_order": "none"}, "notes_on_the_results": {"notes": ["Aligned by the mean electrostatic potential, HSE06's valence-band top lies 0.18 eV below r²SCAN+rVV10's, and its conduction-band bottom 0.12 eV above r²SCAN+rVV10's, whose gap is 0.78 eV with the supercell's settings. These values leave out spin–orbit coupling, which narrows the ground state's gap by 0.52 eV. Unless it is said below, a deep level stays put while those edges move, so its depth changes by that edge's shift.", "The formation energies and levels are from single points in our DFT code with r²SCAN+rVV10, at the same k-point, on the structures that VASP relaxed: the perfect cell's and the defect's at charges of +3, +2, +1, 0 and −1. The elements' energies are our DFT code's too, as the chemical potentials are. The structures, the spins and the orbitals that decide which states count are VASP's. So are r²SCAN's own gap and band edges above.", "A charge between +3 and +1 may be stable too.", "At a charge of 0, with one unpaired electron and 79% of the atoms' spin on five Ba, it has 2 Bi at 3.16 to 3.21 Å and 4 Ba at 3.25 to 3.82 Å, where O had 5 Ba at 2.65 to 2.70 Å (of which 3 Ba are now 4.16 to 5.57 Å away), and lies 3.2 Å off the site, and one Ba atom has moved 1.3 Å away from the defect's site. At a charge of +1, it has 2 Bi at 3.20 Å and 3 Ba at 3.25 to 3.38 Å, where O had 5 Ba at 2.65 to 2.70 Å (of which 3 Ba are now 4.11 to 5.33 Å away), and lies 3.1 Å off the site, and one Ba atom has moved 1.5 Å away from the defect's site. At a charge of +3, it has 2 Bi at 3.18 Å, 1 O at 3.58 Å and 5 Ba at 3.68 to 3.75 Å, where O had 5 Ba at 2.65 to 2.70 Å (of which 2 Ba are now 4.33 to 4.86 Å away), and lies 2.3 Å off the site, and 2 Ba atoms have moved 2.9 to 3.6 Å off their sites.", "O₂ is taken as no richer than at 1000 K and 1 bar, and all else is at 0 K. The supercell's shape and volume were held, and the strain around this Bi reaches its images, so the formation energies may be too high or too low.", "At a charge of 0, +1 and +3 it has moved so far that it is really an interstitial beside a vacancy. Only the nearest neighbours are listed, so longer bonds may be left out.", "With two or more holes, this defect may have a lower structure than the search found, since the atoms around it can then bond or move in more ways than were tried. So the values that this is likeliest to change aren't given, and the others are for the structures that were found."]}, "run_times": {"this_property": ["Our DFT code, r²SCAN single point, 2 runs (7 atoms): 6 s (36 k-points) and 18 s (147 k-points) on 4 vCPUs (Intel Xeon).", "Our DFT code, r²SCAN single point with band energies, 2 runs (7 atoms, 100 k-points): 8 s (bands at 3 k-points) and 15 s (bands at 59 k-points) on 4 vCPUs.", "Our DFT code, HSE06 single point with band energies (7 atoms, 75 k-points, bands at 1 k-point): 65 s on 16 vCPUs (AMD EPYC).", "Our DFT code, r²SCAN single point with band energies (7 atoms, 64 k-points, bands at 4 k-points): 9 s on 4 vCPUs (AMD EPYC).", "Our DFT code, r²SCAN DFPT Γ-point phonons, permittivity and Born charges with their ground state (7 atoms, 100 k-points, 600-point k-mesh for the density and further k-points of its own for the field's response): 52 s on 16 vCPUs (AMD EPYC).", "pydefect, finite-size charge corrections, 20 runs: 2 to 3 s each on 4 vCPUs, summing to 47 s.", "Our DFT code, r²SCAN+rVV10 single point, 6 runs (56 atoms, 1 k-point): from 46 s to 4.4 min (spin-polarised) on 4 vCPUs (Intel Xeon), summing to 16 min.", "Our DFT code, r²SCAN+rVV10 single point with band energies (7 atoms, 64 k-points, bands at 4 k-points): 18 s on 4 vCPUs (Intel Xeon).", "Its runs, timed or not, include those on the perfect crystal, and any on an element, but not those behind its hull of competing phases."]}}